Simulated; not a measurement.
{"formula": "HfMn4Sn", "space_group": "F-43m", "property": "Mössbauer parameters", "of": {"nucleus": "119Sn"}, "method": {"name": "r²SCAN", "program": "dft", "known_error": "In our tests its isomer shifts missed 27 measured ones by 0.12 mm/s on average, and its splittings were typically a quarter off, and too large for tin(II)."}, "notes": ["The parameters are for atoms at rest. Velocities are for the γ ray of 23.87 keV. The splitting has the sign of eQVzz, for the excited level's tabulated quadrupole moment Q of −132 mb (Stone, IAEA, INDC(NDS)-0833, 2021).", "The hyperfine field rests on the calculated magnetic order, leaves out its orbital and dipolar parts, and isn't given as a value. At Sb in Pd₂MnSb it was 15% too large (Phys. Rev. C 13, OSTI 7362589).", "The isomer shift is against CaSnO₃ or SnO₂, from the density at the nucleus by a straight line that is fitted to the measured shifts of 27 sites. How well it ranks similar crystals hasn't been tested.", "Spin–orbit coupling is left out, which can move the gradients at and beside Hf and Sn. In our tests it moved some heavy elements' by next to nothing, and Bi's in Bi₂Se₃ by over half.", "The gradients are those of the magnetic state, whose order, uneven filling of the orbitals or slight distortion can give a site a gradient or an asymmetry that the structure's symmetry forbids.", "The remaining notes are on the crystal's structure and ground state.", "r²SCAN can give a metal moments that are too large, or that the real one lacks, and can choose the wrong order.", "r²SCAN's large moments on Mn made several metals' volumes over 5% too large in our tests."], "caution": "The crystal's structure or ground state is in some doubt; see the notes after the results.", "values": {"sites": {"Sn": {"isomer_shift_mm_per_s": 1.4, "quadrupole_splitting_mm_per_s": 0.19, "Vzz_1e21_V_per_m2": -2.32, "asymmetry": 0, "Vzz_axis": "along ⟨100⟩", "contact_hyperfine_field_T": null}}}, "structure": {"cell": {"a": 7.239}, "sites": [["Hf", "4a", 0, 0, 0], ["Mn", "16e", 0.6246, 0.6246, 0.6246], ["Sn", "4c", 0.25, 0.25, 0.25]], "relaxed_in": "r²SCAN", "starting_structure": "a calculated one from the Alexandria database"}, "ground_state": {"method": "r²SCAN", "program": "dft", "energy_above_hull_meV_per_atom": 61, "magnetic_order": "antiferromagnetic"}, "notes_on_the_results": {"notes": ["At Sn the calculation gives a contact hyperfine field of size 25.3 T.", "By Löwdin's projections, Sn's valence shell holds 1.39 s and 3.32 p electrons, of which the p orbital along the axis of Vzz holds 1.11 electrons, and the two across it 1.10 each on average. These counts move charge from anions to cations, so they compare only between sites with like neighbours, and to about 0.03 electron. In our tests an imbalance of under 0.2 electron followed the gradient poorly. In a few test crystals an s electron was worth about +3.6 mm/s of shift, and a p electron −0.4.", "The structure's symmetry would allow no gradient at Sn, but the magnetic order, or a distortion too slight to be shown, breaks that symmetry.", "The remaining notes are on the crystal's structure and ground state.", "In its magnetic order, a distortion strains the crystal by up to 1.1% and shifts atoms by up to 0.03 Å, which is averaged out in the structure that is given."]}, "run_times": {"this_property": ["r²SCAN single point with electric field gradients, 2 runs (12 atoms, spin-polarised): 35 s (490 k-points) and 66 s (972 k-points) on 16 vCPUs (AMD EPYC).", "r²SCAN single point (12 atoms, 490 k-points, spin-polarised): 41 s on 16 vCPUs (AMD EPYC).", "Together these used 38 vCPU-minutes."]}}